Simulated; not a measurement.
{"formula": "LiSr2Pt2Al", "space_group": "Ibam", "property": "electric field gradients and quadrupole couplings", "method": {"name": "r²SCAN", "program": "dft", "known_error": "These runs use's own PAW data, which differ from the ground state's."}, "notes": ["The gradients are for atoms at rest. Vzz is the tensor's principal value of largest size. A coupling is the size of eQVzz/h, for the isotope's tabulated quadrupole moment Q (Stone, IAEA, INDC(NDS)-0833, 2021).", "Spin–orbit coupling is left out, which can move the gradients at and beside Pt. In our tests it moved some heavy elements' by next to nothing, and Bi's in Bi₂Se₃ by over half.", "We haven't compared a gradient at Pt with measurement, so the known error doesn't cover it."], "caution": "Some of these results are doubtful; see the notes after them.", "values": {"sites": {"Li": {"Vzz_1e21_V_per_m2": -0.06, "asymmetry": 0.78, "isotope": "7Li", "quadrupole_coupling_size_MHz": 0.062, "highest_NQR_line_MHz": 0.034}, "Sr": {"Vzz_1e21_V_per_m2": 1.51, "asymmetry": 0.35, "isotope": "87Sr", "quadrupole_coupling_size_MHz": 11.2, "highest_NQR_line_MHz": 1.84}, "Pt": {"Vzz_1e21_V_per_m2": 10.3, "asymmetry": 0.62, "Vzz_axis": "at 73° to its shortest bond (to Al)"}, "Al": {"Vzz_1e21_V_per_m2": null}}}, "structure": {"cell": {"a": 6.087, "b": 14.665, "c": 6.218}, "sites": [["Li", "4a", 0, 0, 0.25], ["Sr", "8j", 0.2325, 0.1695, 0], ["Pt", "8j", 0.2194, 0.4008, 0], ["Al", "4b", 0.5, 0, 0.25]], "relaxed_in": "r²SCAN", "starting_structure": "a calculated one from the Alexandria database"}, "ground_state": {"method": "r²SCAN", "program": "dft", "energy_above_hull_meV_per_atom": 0, "magnetic_order": "none"}, "notes_on_the_results": {"notes": ["In 10²¹ V/m², Vzz comes out as +0.08 (asymmetry 0.34) at Al. That isn't given as a value, since it changes much with the k-points.", "At Pt, a coarser mesh of k-points changes the gradient by 5%.", "By Löwdin's projections in the DFT code, Pt's d orbitals hold 9.21 electrons, and dxy + dx²−y² − (dxz + dyz)/2 − dz² is −0.08, with z along the axis of Vzz. These counts move charge from anions to cations, so they compare only between sites with like neighbours, and to about 0.03 electron. A positive imbalance makes Vzz more positive, but uneven p orbitals, which aren't counted, often outweigh it.", "The gradient at Pt is what is left of large parts that cancel.", "At Li and Sr, a coarser mesh of k-points may change the gradient by up to a quarter, or by 0.04 × 10²¹ V/m² where it is small.", "The remaining notes are on the crystal's structure and ground state.", "Spin–orbit coupling takes the ground state's density of states at the Fermi level from 0.32 to 0.24 per eV per atom."]}, "run_times": {"this_property": ["r²SCAN single point with electric field gradients (12 atoms, 864 k-points): 4.2 min on 4 vCPUs (Intel Xeon).", "r²SCAN single point with electric field gradients on a coarser k-mesh as a check (12 atoms, 320 k-points): 35 s on 4 vCPUs (Intel Xeon).", "r²SCAN single point (12 atoms, 320 k-points): 18 s on 16 vCPUs (Intel Xeon).", "Together these used 24 vCPU-minutes."]}}